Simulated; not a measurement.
{"formula": "Sc4MgC2S", "space_group": "P-6m2", "property": "plasma frequency and Fermi velocity", "method": {"name": "r²SCAN", "program": "The DFT code and BoltzTraP2 26.3.1", "known_error": "In our tests on 28 metals, its plasma frequencies missed the measured ones by 13% in the median and were mostly too high, most of all in the magnets Fe and FeSn, at 1.7 and 2.6 times the measured."}, "notes": ["BoltzTraP2 interpolated the bands from 840 irreducible k-points. The sums over the Fermi surface are at 300 K, without spin–orbit coupling. The plasma frequency is Drude's, unscreened. All electrons are taken to have one mean free path λ, which isn't calculated. Correlations that make electrons heavier are left out.", "These are the figures of the magnetic order that is given, and can change much with that order."], "caution": "The crystal's structure or ground state is in some doubt; see the notes after the results.", "values": {"plasma_frequency_eV": 3.11, "rms_fermi_velocity_1e5_m_per_s": 4.73, "resistivity_times_mean_free_path_1e-16_ohm_m2": 26.3, "lowest_plasma_frequency_eV": 0.65, "highest_plasma_frequency_eV": 3.78, "resistivity_times_mean_free_path_along_best_axis_1e-16_ohm_m2": 17.9, "resistivity_times_mean_free_path_along_worst_axis_1e-16_ohm_m2": 389, "spin_polarisation_of_current_percent": -27}, "structure": {"cell": {"a": 3.394, "c": 14.081}, "sites": [["Sc", "2g", 0, 0, 0.3753], ["Sc", "2h", "1/3", "2/3", 0.2027], ["Mg", "1a", 0, 0, 0], ["C", "2i", "2/3", "1/3", 0.2856], ["S", "1d", "1/3", "2/3", 0.5]], "relaxed_in": "r²SCAN", "starting_structure": "a calculated one from the Open Quantum Materials Database"}, "ground_state": {"method": "r²SCAN", "program": "dft", "energy_above_hull_meV_per_atom": 23, "magnetic_order": "ferromagnetic", "kind_of_order_is_decided_in_this_method": false}, "notes_on_the_results": {"notes": ["The plasma frequency is 3.78 eV in the ab plane and 0.65 along c, with a root mean square of 3.11.", "The resistivity times λ is 17.9 × 10⁻¹⁶ Ω m² in the ab plane and 389 along c, with a harmonic mean of 26.3.", "The mean plasma frequency is 1.88 eV for the majority spin and 2.47 eV for the minority spin, which add in squares. In these sums the two spins have 0.14 and 0.15 states per eV and atom, with root-mean-square velocities of 4.11 and 5.26 × 10⁵ m/s. With one relaxation time, the current's spin polarisation is 27%, in favour of the minority spin.", "The remaining notes are on the crystal's structure and ground state.", "The magnetic order is undecided, since no order with opposed spins was tried. DFT often gives a metal weak moments that the real one lacks, so this one's may not be real."]}, "run_times": {"this_property": ["r²SCAN single point with band energies, 7 runs (8 atoms, 900 k-points, spin-polarised): from 18 s (bands at 72 k-points) to 40 s (bands at 840 k-points) on 16 vCPUs (AMD EPYC), summing to 3.2 min.", "BoltzTraP2, band interpolation and Boltzmann transport, 4 runs (8 atoms): from 7 s (9 bands, 300 irreducible k-points) to 12 s (9 bands, 840 irreducible k-points) on 4 vCPUs (AMD EPYC), summing to 35 s.", "Together these used 53 vCPU-minutes."]}}